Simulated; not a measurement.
{"formula": "Li5La5Si4N12", "space_group": "P-4b2", "property": "band gap under pressure", "method": {"name": "r²SCAN, from cells of slightly less and more volume with the shape and atoms relaxed, at 0 K", "program": "dft", "known_error": "In our tests of r²SCAN on nine mostly stiff crystals without moments, the gap's dE/d ln V was on average 1.0 eV from the measured one and its dE/dP 7 meV per GPa, though a soft crystal's error per GPa can be many times that."}, "notes": ["The remaining notes are on the crystal's structure and ground state.", "The gap in r²SCAN is typically 20 to 30% too narrow, by our tests."], "caution": "Some of these results are doubtful; see the notes after them.", "values": {"gap_slope_with_pressure_meV_per_GPa": null, "gap_slope_with_log_volume_eV": null, "least_direct_gap_slope_with_log_volume_eV": 0.01, "hydrostatic_bulk_modulus_GPa": 138}, "structure": {"cell": {"a": 11.043, "c": 5.586}, "sites": [["Li", "2c", 0, 0.5, 0], ["Li", "8i", 0.1153, 0.293, 0.1443], ["La", "2d", 0, 0.5, 0.5], ["La", "8i", 0.1178, 0.8773, 0.2672], ["Si", "8i", 0.1105, 0.7323, 0.7628], ["N", "4g", 0.2128, 0.7128, 0], ["N", "4h", 0.1722, 0.6722, 0.5], ["N", "8i", 0.0301, 0.3325, 0.8051], ["N", "8i", 0.1062, 0.8909, 0.734]], "relaxed_in": "r²SCAN", "starting_structure": "a calculated one from the Materials Project"}, "ground_state": {"method": "r²SCAN", "program": "dft", "energy_above_hull_meV_per_atom": 0, "band_gap_eV": 2.87, "magnetic_order": "none"}, "notes_on_the_results": {"notes": ["With 2% less and more volume (steps of 0.02 in ln V), and the shape and atoms relaxed, the pressure changes by +2.87 and −2.63 GPa, which is a bulk modulus of 138 GPa. Each 1% of volume changes a by 0.33% and c by 0.35%.", "The r²SCAN gap changes by −17 meV when squeezed and by +9 meV when stretched. Those make no single slope, as the top of the valence bands moves to another k-point when stretched. The squeezed side alone gives a dE/d ln V of 0.84 eV and the stretched side 0.44, and neither counts as a result.", "The least direct gap changes by −2 meV when squeezed and by −2 meV when stretched, so its dE/d ln V is 0.01 eV and its dE/dP is −0.1 meV per GPa. The two sides differ, so that slope is rough.", "A slope of under 1 eV in the volume is within the method's error, so even its sign is unsure."]}, "run_times": {"this_property": ["r²SCAN relaxation in a fixed cell, 5 runs (52 atoms, 72 k-points): from 19 s (1 step) to 63 s (5 steps) on 16 vCPUs (AMD EPYC), summing to 3.3 min.", "r²SCAN single point with band energies, 3 runs (52 atoms): from 13 s (16 k-points, bands at 12 k-points) to 45 s (12 k-points, bands at 44 k-points) on 16 vCPUs (AMD EPYC), summing to 76 s.", "Together these used 74 vCPU-minutes."]}}